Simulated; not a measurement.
{"material": "amorphous Ge₂₇As₂₂Se₅₁", "nominal_atomic_percent": {"As": 22.0, "Ge": 27.0, "Se": 51.0}, "how_its_cells_were_made": "A learned potential (a NEP) cooled 6 melts of about 100 atoms (starting temperature 1200 K) at 0.7 K/ps, under 0.3 GPa, and another, PET-MAD, annealed them. VASP, in r²SCAN+rVV10 without spin, then relaxed each glass's atoms and volume at 0 K. The melts were cooled under a load, which was chosen to bring six trial glasses near their measured densities. So fast a quench leaves more disorder than a real glass has, and the composition may really crystallise or unmix.", "cell": "Number 1 of 6. One cell's values scatter about the glass's.", "atoms_in_the_cell": {"As": 22, "Ge": 27, "Se": 51}, "structure": {"method": "A learned potential's quench, last relaxed in r²SCAN+rVV10 by our DFT code.", "cubic_cell_side_angstrom": 14.076, "positions_angstrom": {"As": [[5.77, 1.12, 6.56], [7.42, 3.48, 12.32], [10.65, 12.13, 9.11], [6.93, 9.27, 7.71], [13.93, 5.65, 7.63], [12.59, 11.19, 10.36], [6.02, 7.57, 12.83], [7.07, 8.71, 10.17], [11.57, 4.16, 13.8], [13.47, 13.5, 10.62], [4.74, 10.43, 7.85], [5.08, 3.87, 13.06], [7.72, 6.34, 9.52], [3.8, 6.43, 8.96], [12.84, 2.23, 6.08], [5.37, 4.67, 6.02], [10.8, 0.89, 6.44], [7.01, 13.73, 4.98], [10.7, 0.61, 3.97], [9.21, 2.77, 6.01], [8.36, 1.48, 4.07], [9.55, 11.0, 5.74]], "Ge": [[12.16, 6.95, 3.01], [10.45, 12.28, 3.81], [3.32, 0.13, 0.52], [0.68, 0.21, 8.67], [8.95, 13.32, 0.33], [3.39, 8.86, 9.18], [3.01, 9.46, 11.65], [6.21, 5.65, 0.4], [1.41, 6.29, 1.92], [6.09, 14.07, 12.15], [9.01, 7.16, 4.45], [5.97, 6.08, 4.05], [12.21, 6.24, 5.92], [11.58, 5.55, 10.74], [3.63, 9.88, 5.69], [2.55, 11.78, 3.43], [8.7, 5.15, 1.14], [11.47, 11.4, 12.57], [9.63, 8.44, 12.45], [2.22, 3.35, 0.96], [13.72, 12.57, 1.85], [3.29, 5.94, 6.58], [0.39, 0.87, 2.62], [3.6, 13.05, 10.56], [0.46, 7.72, 10.23], [13.03, 3.44, 8.23], [10.01, 1.56, 0.37]], "Se": [[1.43, 4.51, 6.23], [4.48, 2.43, 1.06], [1.32, 3.94, 3.0], [5.83, 12.24, 10.62], [11.71, 4.84, 4.05], [9.24, 12.2, 12.34], [8.14, 5.0, 3.65], [2.1, 11.71, 11.77], [10.14, 8.19, 2.68], [1.79, 5.74, 10.11], [11.58, 11.24, 7.07], [8.2, 12.72, 6.83], [6.51, 13.45, 0.32], [6.91, 8.28, 4.4], [0.22, 0.35, 6.34], [12.23, 7.58, 9.66], [13.38, 7.97, 4.75], [1.44, 10.98, 1.49], [7.73, 1.36, 11.22], [2.97, 13.61, 8.37], [11.87, 2.52, 1.58], [1.08, 1.33, 0.17], [0.57, 2.41, 9.64], [7.81, 8.83, 13.89], [10.77, 2.36, 12.35], [10.84, 3.96, 9.12], [3.19, 7.67, 4.92], [3.91, 0.98, 11.86], [13.14, 6.57, 0.96], [1.14, 9.25, 8.53], [9.37, 9.38, 10.28], [0.9, 8.55, 12.38], [11.5, 0.3, 9.54], [8.01, 2.74, 0.95], [12.49, 13.09, 13.91], [2.76, 0.08, 3.26], [4.33, 9.09, 13.63], [7.52, 2.27, 7.67], [4.62, 6.06, 2.13], [13.35, 4.84, 12.12], [10.0, 7.04, 6.59], [11.52, 9.25, 13.6], [4.86, 2.67, 4.84], [12.52, 11.2, 3.38], [2.16, 5.29, 13.76], [6.14, 4.78, 10.49], [9.61, 6.06, 12.07], [1.59, 11.12, 5.51], [4.69, 10.78, 3.73], [8.85, 11.74, 2.11], [6.46, 6.92, 7.47]]}}, "density": {"method": "The volume that VASP's r²SCAN+rVV10 gave after the learned potential's quench.", "known_error": "It was about 4% under the measured density in 32 chalcogenide glasses and films.", "g_per_cm3": 4.55}, "thermal_conductivity": {"method": "Calculated by the harmonic theory of Allen and Feldman, in r²SCAN+rVV10 without spin, by our plane-wave PAW DFT code. That relaxed the cell's atoms again at its volume, to 0.003 eV/Å, and found its force constants by perturbation theory, at 300 eV and Γ. They were interpolated to 4×4×4 wavevectors, with the long-ranged forces of the Born charges. A mode's diffusivity sums its couplings to the others by the heat flux, and we gave that sum's delta function a Gaussian's standard deviation of 0.43 meV, which is four spacings of the lower half of the modes. The modes have Bose–Einstein statistics, and the structure is frozen at every temperature. Anharmonicity, the long free paths of sound waves, any electrons' heat and a film's interfaces are left out.", "known_error": "It usually reads low, and it failed its check on changes. For about 35 chalcogenide glasses and films at room temperature, it gave a median of about 0.75 of the measured value, and 0.6 to 1.15 for eight in ten. Most bulk selenides read about 0.7, as did Ge₂Sb₂Te₅, the best-measured film, while one laboratory's films and two Te-rich glasses mostly read high. It followed the changes among bulk Ge–Ga–Se glasses, but among like tellurides it did worse than assuming none. Other temperatures are unchecked, and many such glasses soften or crystallise below 600 K.", "at_300_k_w_per_m_k": 0.165, "along_x_y_and_z_at_300_k_w_per_m_k": [0.181, 0.149, 0.164], "by_temperature_w_per_m_k": {"100 K": 0.145, "150 K": 0.156, "200 K": 0.161, "250 K": 0.164, "300 K": 0.165, "400 K": 0.167, "500 K": 0.167, "600 K": 0.168}}, "dielectric_response": {"method": "Perturbation theory in r²SCAN+rVV10 by our DFT code, on one shifted k-point, with the ions' part from the harmonic modes at Γ. One soft mode can dominate that part in a cell.", "known_error": "These weren't checked against measurements, and defect levels in a quenched cell's gap can inflate them. In 99 chalcogenide cells the electronic constant was a median 6% above that of a method in VASP, and the static one 9%.", "electronic_dielectric_constant": 8.72, "static_dielectric_constant": 12.7, "mean_born_charges_e": {"As": 0.74, "Ge": 2.17, "Se": -1.47}}, "run_times": ["r²SCAN+rVV10 relaxation, perturbation theory with a field and Allen–Feldman sums in our DFT code (100 atoms): 1,136 s on 16 vCPUs (AMD EPYC)."]}